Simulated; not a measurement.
{"formula": "CuAlTe2", "space_group": "Pm", "property": "band gap under pressure", "method": {"name": "r²SCAN+rVV10, from cells of slightly less and more volume with the shape and atoms relaxed, at 0 K", "program": "dft", "known_error": "In our tests of r²SCAN on nine mostly stiff crystals without moments, the gap's dE/d ln V was on average 1.0 eV from the measured one and its dE/dP 7 meV per GPa, though a soft crystal's error per GPa can be many times that."}, "notes": ["Its molecules, chains or layers are only weakly bound to one another, so the modulus, and any slope per GPa, is rough.", "The slopes leave out spin–orbit coupling, which can change them.", "The remaining notes are on the crystal's structure and ground state.", "r²SCAN+rVV10 puts Cu's and Ag's filled d levels too high, so such a compound's gap is typically 0.6 to 1.1 eV too narrow, and can close.", "With spin–orbit coupling a gap in r²SCAN+rVV10 is usually too narrow, so it needn't be nearer the real one than the gap without."], "values": {"gap_slope_with_pressure_meV_per_GPa": null, "gap_slope_with_log_volume_eV": null, "least_direct_gap_slope_with_log_volume_eV": 1.26, "hydrostatic_bulk_modulus_GPa": 20.3}, "structure": {"cell": {"a": 4.091, "b": 4.085, "c": 6.309, "beta": 90.81}, "sites": [["Cu", "1a", 0, 0, 0], ["Al", "1b", 0.4561, 0.5, 0.9987], ["Te", "1a", 0.4845, 0, 0.7301], ["Te", "1b", 0.9565, 0.5, 0.2677]], "relaxed_in": "r²SCAN+rVV10", "starting_structure": "a calculated one from the Alexandria database"}, "ground_state": {"method": "r²SCAN+rVV10", "program": "dft", "energy_above_hull_meV_per_atom": 55, "band_gap_eV": 1.08, "band_gap_with_spin_orbit_eV": 0.92, "magnetic_order": "none"}, "notes_on_the_results": {"notes": ["With 2% less and more volume (steps of 0.02 in ln V), and the shape and atoms relaxed, the pressure changes by +0.45 and −0.37 GPa, which is a bulk modulus of 20.3 GPa. Each 1% of volume changes a by 0.13%, b by 0.12% and c by 0.75%, and the angles too.", "The r²SCAN+rVV10 gap changes by −84 meV when squeezed and by +52 meV when stretched. Those make no single slope, as the bottom of the conduction bands moves to another k-point when stretched. The squeezed side alone gives a dE/d ln V of 4.22 eV and the stretched side 2.62, and neither counts as a result.", "The least direct gap changes by −28 meV when squeezed and by +22 meV when stretched, so its dE/d ln V is 1.26 eV and its dE/dP is −61.8 meV per GPa.", "The remaining notes are on the crystal's structure and ground state.", "The crystal lies 55 meV per atom above another structure of this formula, a measured one (COD 1542203) in space group I-42d."]}, "run_times": {"this_property": ["r²SCAN+rVV10 relaxation in a fixed cell, 7 runs (4 atoms, 360 k-points): from 7 s (1 step) to 18 s (4 steps) on 16 vCPUs (AMD EPYC), summing to 95 s.", "r²SCAN+rVV10 single point with band energies, 3 runs (4 atoms, 90 k-points): from 11 s (bands at 96 k-points) to 11 s (bands at 75 k-points) on 4 vCPUs (AMD EPYC), summing to 33 s.", "Together these used 28 vCPU-minutes."]}}